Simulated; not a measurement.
{"formula": "LiN3", "space_group": "C2/m", "property": "point defect", "of": {"defect": "N vacancy", "site": ["N", "2d", 0, 0.5, 0.5]}, "method": {"name": "DD-RSH-CAM supercell at one k-point, with the atoms held where r²SCAN left them after a search in PBEsol, and corrected for its size", "program": "VASP 6.6.1, with our DFT code for the band gap and the permittivities, and pydefect 0.10.1 for the correction", "known_error": "Seven anion vacancies' levels were 0.2 eV from measured ones on average."}, "notes": ["Each charge's spin was chosen at a k-point that splits degenerate levels, and in PBEsol unless another came close there, so a higher one may be the true one.", "The remaining notes are on the crystal's structure and ground state.", "r²SCAN makes azides too stable beside N₂. So an azide can seem stable though the real one would release energy by giving off N₂.", "The gap in r²SCAN is typically 20 to 30% too narrow, by our tests."], "caution": "Some of these results are doubtful; see the notes after them.", "values": {"host_band_gap_eV": 7.03, "stable_charges": [1, 0, -1], "transition_levels": [{"charges": "+1/0", "above_valence_band_eV": 4.68, "below_conduction_band_eV": 2.35}, {"charges": "0/-1", "above_valence_band_eV": 5.69, "below_conduction_band_eV": 1.35}]}, "structure": {"cell": {"a": 5.541, "b": 3.296, "c": 4.849, "beta": 105.03}, "sites": [["Li", "2a", 0, 0, 0], ["N", "2d", 0, 0.5, 0.5], ["N", "4i", 0.3849, 0, 0.2605]], "relaxed_in": "r²SCAN", "starting_structure": "a calculated one from the Materials Project"}, "ground_state": {"method": "r²SCAN", "program": "our DFT code", "energy_above_hull_meV_per_atom": 52, "magnetic_order": "none"}, "notes_on_the_results": {"notes": ["Charges from +3 to −1 were calculated, in a supercell of 72 atoms whose images lie 9.7 Å apart. There, at one mean-value k-point, away from Γ, VASP relaxed 16 defect structures with PBEsol, and then, with r²SCAN, the best at each charge that the defect held. A relaxation stops, often at its first step in the second functional, once it is predicted to gain under 4 meV more in the first or 8 meV in the second, and that gain is counted. One that runs out of steps may have up to 50 meV left. The size correction (after Kumagai and Oba) uses a static permittivity of 6.6 to 13.4 by axis. Of two sites it is on the one that is lowest at a charge of +1, by 0.02 eV in PBEsol. Its other charges were started only there, and on another site its levels may differ.", "VASP then ran DD-RSH-CAM on three of the defect's structures and on the perfect cell, with the atoms held. Those are the states that were stable in r²SCAN or might become so, and the hybrid hasn't tested any other charge. The valence-band top is the perfect cell's highest level, moved by r²SCAN's step from its k-point to the true top, and the gap of 7.0 eV is DD-RSH-CAM's by our DFT code. DD-RSH-CAM's share of exact exchange falls from 100% at short range to 36% at long range, which is the inverse of the crystal's electronic permittivity, and is half way between at 0.3 Å.", "As the Fermi level rises through the gap, the defect's charge goes from +1 to 0, then −1. (+1/0) lies 4.68 eV above the valence-band top and 2.35 eV below the conduction-band bottom. (0/−1) lies 5.69 eV above the valence-band top and 1.35 eV below the conduction-band bottom.", "Counting from the valence-band top, the study from r²SCAN's energies, in HSE06's gap of 5.0 eV, has (+1/0) at 3.39 eV; (0/−1) at 4.31 eV. That puts (+1/0) 1.63 eV and (0/−1) 0.71 eV below HSE06's conduction-band bottom.", "At a charge of +1, its 2 nearest N (at first 1.17 Å away) move about 0.6 Å inwards, and two N have formed a bond of 1.11 Å. At a charge of 0, with one unpaired electron and 89% of the atoms' spin on two N, its 2 nearest N (at first 1.17 Å away) move about 0.6 Å inwards, and two N have formed a bond of 1.19 Å. At a charge of −1, with two unpaired electrons and 85% of the atoms' spin on two N, its 2 nearest N (at first 1.17 Å away) move about 0.55 Å inwards, and two N have formed a bond of 1.29 Å.", "At a charge of −1, DD-RSH-CAM leaves a force of 1.6 eV/Å, net of any in the perfect cell, on an atom, so that state might gain up to some tenths of an eV by relaxing.", "In the study in r²SCAN, the last electron at a charge of −1 is bound hardly more deeply, if at all, than one that traps itself in the perfect crystal, which gains 1.41 eV with its self-interaction avoided. So it may belong or pass to the host, and that charge may not be stable."]}, "run_times": {"this_property": ["Our DFT code, r²SCAN DFPT permittivity and Born charges with their ground state (4 atoms, 196 k-points, further k-points of its own for the field's response): 8 s on 4 vCPUs (AMD EPYC).", "Our DFT code, RPA@r²SCAN dielectric matrix at one q-point with its ground state (4 atoms, 15 k-points, 384 empty bands, 150 eV screening cutoff): 5 s on 4 vCPUs (Intel Xeon).", "Our DFT code, DD-RSH-CAM single point (4 atoms, 147 k-points): 8 s on 16 vCPUs (Intel Xeon).", "Our DFT code, DD-RSH-CAM's screened stand-in single point with band energies (4 atoms, 147 k-points, bands at 6 k-points): 13 s on 16 vCPUs (Intel Xeon).", "Our DFT code, r²SCAN single point (4 atoms, 196 k-points): 6 s on 4 vCPUs (Intel Xeon).", "Our DFT code, HSE06 single point with band energies (4 atoms, 147 k-points, bands at 6 k-points): 8 s on 16 vCPUs (Intel Xeon).", "Our DFT code, r²SCAN single point with band energies (4 atoms, 405 k-points, bands at 4 k-points): 9 s on 4 vCPUs (Intel Xeon).", "Our DFT code, r²SCAN DFPT Γ-point phonons, permittivity and Born charges with their ground state (4 atoms, 196 k-points, further k-points of its own for the field's response): 13 s on 4 vCPUs (AMD EPYC).", "pydefect, finite-size charge corrections, 17 runs: 2 s each on 4 vCPUs, summing to 34 s.", "Its runs, timed or not, include those on the perfect crystal, and the semilocal search for the defect's structures."]}}